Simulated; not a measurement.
{"formula": "FrSr2IO6", "space_group": "R3", "property": "refractive index and optical absorption", "method": {"name": "r²SCAN by independent particles, moved to HSE06's gap, without excitons, local fields, phonons or spin–orbit coupling", "program": "dft", "known_error": "In our tests on 54 crystals with direct gaps over 1.2 eV, it missed the refractive index measured below the gap by 3% on average, while Abbe numbers were about a quarter too high, and absorption near the edge was often only half the measured."}, "notes": ["If p, d or f levels of I form a band edge, spin–orbit coupling mixes them, which can brighten a weak or forbidden transition, though not one that parity forbids, and can shrink the spread between polarisations.", "The remaining notes are on the crystal's structure and ground state.", "Nearly all the compounds of Fr from which the hull is built are copies of like elements' compounds, so a missing competing phase is likelier than usual.", "The gap in r²SCAN is typically 20 to 30% too narrow, by our tests."], "structure": {"cell": {"a": 6.122, "c": 16.864}, "sites": [["Fr", "3a", 0, 0, 0], ["Sr", "3a", 0, 0, 0.2154], ["Sr", "3a", 0, 0, 0.7463], ["I", "3a", 0, 0, 0.5497], ["O", "9b", 0.0533, 0.2819, 0.4886], ["O", "9b", 0.1423, 0.7511, 0.2858]], "relaxed_in": "r²SCAN", "starting_structure": "a guess, made by putting other elements into another crystal's structure, with its cell estimated from like compounds, by learned potentials and a fit to DFT's volumes"}, "values": {"refractive_index_at_long_wavelengths": 1.77, "electronic_permittivity": 3.15, "refractive_index_at_589_nm": 1.8, "refractive_index_at_589_nm_by_polarisation": {"across c": 1.8, "along c": 1.79}, "birefringence_at_long_wavelengths": 0.008, "birefringence_at_589_nm": 0.009, "abbe_number": 43, "onset_of_direct_absorption_at_1_per_μm_eV": 4.78, "onset_above_band_gap_eV": 0.55, "onset_of_direct_absorption_at_10_per_μm_eV": 5.55, "direct_absorption_at_589_nm_per_μm": 0, "efficiency_of_an_ideal_solar_cell_0.5_μm_thick_by_direct_absorption_percent": 0.0}, "ground_state": {"method": "r²SCAN", "program": "dft", "energy_above_hull_meV_per_atom": 76, "magnetic_order": "none"}, "notes_on_the_results": {"notes": ["Every transition is moved up by 1.11 eV, which makes the least direct gap 4.23 eV, as in HSE06. That is also its band gap, to within 0.02 eV.", "The transition across r²SCAN's least direct gap, at Γ, is weak: its Kane energy 2|p|²/m is 0.03 eV, as a mean over polarisations (0.00 across c and 0.08 along c). The first transition at that point whose mean Kane energy is 1 eV or more lies 0.97 eV higher.", "Direct absorption that is under 1 per μm, but can still matter in a thick piece, begins at the least direct gap of 4.23 eV.", "Some polarisation reaches 1 per μm at 4.69 eV, and at 4.83 eV all of them do, a spread of 0.14 eV. By axis, it is first reached at 4.69 eV across c and 4.83 eV along c.", "Up to 11 eV, the mean ε₂, smoothed by 0.1 eV, has peaks of 1.9 at 6.0 eV and 5.7 at 10.3 eV.", "The onsets share the error of HSE06's gap. In our tests on crystals other than halides to which it gave 4 to 6 eV, HSE06 missed 14 measured band gaps by 0.4 eV on average, nearly always too narrow, and 28 edges of absorption by as much, either way."]}, "run_times": {"this_property": ["HSE06 single point with band energies (10 atoms, 3×3×3 k-mesh, bands at 3 k-points): 28 s on 16 vCPUs (Intel Xeon).", "r²SCAN single point with independent-particle optics, 2 runs (10 atoms, 98 k-points): 11 s (1 k-point for the optics, 28 empty bands) and 2.5 min (47 empty bands, k·p interpolation between the k-points) on 4 vCPUs.", "Together these used 18 vCPU-minutes."]}}